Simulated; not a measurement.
{"formula": "SrRuO3", "space_group": "Cm", "property": "phonon spectrum", "method": {"name": "harmonic phonons by finite displacements in r²SCAN", "program": "Our DFT code for the forces and phonopy 4.13 for the interpolation, with our own scripts for the force constants and sums", "known_error": "In our tests of r²SCAN, 11 of 136 crystals with a measured structure had an imaginary mode, and in 7 crystals whose lowest mode was at 20i to 73i cm⁻¹, VASP's lay within 9 cm⁻¹ of it."}, "notes": ["The force constants are from frozen waves at 6 distinct wavevectors, on a superlattice that is at least 11 Å across. The softest waves were calculated again with more k-points.", "The zone's boundary is listed only where a wave doubles the cell.", "The dispersion's lines are in the reciprocal axes of the conventional cell, and run from Γ up to the wave that doubles the primitive cell. A point with * is interpolated, which is least sure for the lowest branches, and can make a real mode imaginary. Without the LO–TO splitting, its longitudinal modes may be too low at ζ = 0, and any interpolated point is less sure.", "A negative frequency is an imaginary one.", "Wavevectors q are in the reciprocal axes of the conventional cell.", "The remaining notes are on the crystal's structure and ground state.", "r²SCAN can choose the wrong magnetic order, or give one to a crystal that really has none."], "caution": "Some of these results are doubtful; see the notes after them.", "values": {"has_imaginary_modes": true, "most_imaginary_frequency_cm-1": -40, "most_imaginary_at": "q = (0, 0, 1/2)", "highest_frequency_cm-1": 673, "optical_frequencies_at_gamma_cm-1": [70, 73, 98, 102, 111, 113, 116, 121, 129, 130, 136, 144, 156, 192, 193, 237, 256, 272, 273, 286, 295, 314, 319, 337, 338, 351, 358, 373, 386, 420, 421, 448, 480, 538, 541, 557, 581, 616, 630, 645, 649, 660], "frequencies_at_zone_boundary_cm-1": {"q = (0, 0, 1/2)": [-40, 27, 36, 64, 70, 80, 98, 114, 114, 124, 126, 136, 138, 140, 158, 164, 196, 225, 234, 240, 248, 254, 281, 299, 315, 324, 343, 346, 352, 358, 374, 392, 428, 429, 458, 491, 532, 537, 566, 583, 619, 635, 637, 646, 663], "q = (1, 0, 1/2)": [33, 43, 72, 78, 85, 88, 103, 114, 118, 122, 127, 132, 139, 154, 174, 180, 194, 209, 245, 248, 255, 267, 269, 305, 308, 318, 326, 338, 356, 366, 386, 393, 419, 422, 455, 480, 544, 549, 560, 581, 615, 628, 638, 645, 658], "q = (1/2, 1/2, 0)": [55, 69, 74, 83, 87, 91, 99, 110, 117, 124, 134, 142, 152, 161, 170, 193, 203, 223, 237, 244, 262, 268, 275, 290, 305, 321, 337, 340, 349, 370, 376, 393, 416, 436, 445, 474, 540, 560, 566, 581, 608, 616, 645, 655, 671], "q = (1, 0, 0)": [60, 64, 78, 80, 87, 92, 100, 106, 116, 123, 127, 137, 156, 160, 162, 173, 191, 203, 219, 260, 264, 280, 283, 292, 298, 320, 335, 346, 346, 366, 383, 388, 430, 432, 451, 478, 528, 557, 570, 579, 613, 627, 646, 647, 649], "q = (1/2, 1/2, 1/2)": [63, 70, 82, 85, 93, 97, 99, 106, 107, 118, 131, 145, 147, 151, 168, 202, 205, 218, 228, 248, 262, 276, 286, 290, 304, 318, 328, 335, 359, 362, 382, 397, 415, 438, 442, 481, 536, 562, 573, 584, 609, 619, 640, 647, 670]}, "dispersion_cm-1": {"(ζ, 0, 0)": {"ζ = 0": [0, 0, 0, 70, 73, 98, 102, 111, 113, 116, 121, 129, 130, 136, 144, 156, 192, 193, 237, 256, 272, 273, 286, 295, 314, 319, 337, 338, 351, 358, 373, 386, 420, 421, 448, 480, 538, 541, 557, 581, 616, 630, 645, 649, 660], "ζ = 1/2*": [40, 51, 56, 70, 82, 88, 95, 112, 117, 121, 126, 129, 134, 140, 167, 168, 194, 203, 236, 246, 261, 273, 288, 294, 308, 318, 338, 342, 352, 364, 376, 390, 420, 426, 454, 479, 534, 548, 564, 584, 606, 631, 644, 645, 659], "ζ = 1": [60, 64, 78, 80, 87, 92, 100, 106, 116, 123, 127, 137, 156, 160, 162, 173, 191, 203, 219, 260, 264, 280, 283, 292, 298, 320, 335, 346, 346, 366, 383, 388, 430, 432, 451, 478, 528, 557, 570, 579, 613, 627, 646, 647, 649]}, "(0, ζ, 0)": {"ζ = 0": [0, 0, 0, 70, 73, 98, 102, 111, 113, 116, 121, 129, 130, 136, 144, 156, 192, 193, 237, 256, 272, 273, 286, 295, 314, 319, 337, 338, 351, 358, 373, 386, 420, 421, 448, 480, 538, 541, 557, 581, 616, 630, 645, 649, 660], "ζ = 1/12*": [-8, 14, 28, 71, 76, 98, 102, 111, 113, 115, 122, 126, 133, 138, 145, 156, 190, 197, 237, 256, 270, 276, 284, 296, 310, 322, 335, 339, 351, 358, 373, 386, 417, 425, 447, 480, 538, 541, 558, 581, 617, 628, 644, 649, 661], "ζ = 1/2*": [54, 72, 74, 85, 89, 98, 102, 107, 110, 126, 132, 135, 153, 166, 173, 188, 200, 223, 235, 245, 260, 268, 289, 294, 299, 321, 324, 349, 357, 363, 378, 390, 416, 433, 448, 473, 542, 556, 572, 581, 601, 625, 643, 650, 672], "ζ = 1": [60, 64, 78, 80, 87, 92, 100, 106, 116, 123, 127, 137, 156, 160, 162, 173, 191, 203, 219, 260, 264, 280, 283, 292, 298, 320, 335, 346, 346, 366, 383, 388, 430, 432, 451, 478, 528, 557, 570, 579, 613, 627, 646, 647, 649]}, "(0, 0, ζ)": {"ζ = 0": [0, 0, 0, 70, 73, 98, 102, 111, 113, 116, 121, 129, 130, 136, 144, 156, 192, 193, 237, 256, 272, 273, 286, 295, 314, 319, 337, 338, 351, 358, 373, 386, 420, 421, 448, 480, 538, 541, 557, 581, 616, 630, 645, 649, 660], "ζ = 1/4*": [-20, 21, 55, 61, 80, 81, 92, 106, 107, 123, 124, 129, 129, 139, 153, 166, 203, 212, 229, 236, 263, 273, 284, 295, 314, 323, 340, 343, 352, 358, 374, 388, 424, 427, 449, 486, 536, 538, 562, 582, 617, 632, 643, 645, 662], "ζ = 1/2": [-40, 27, 36, 64, 70, 80, 98, 114, 114, 124, 126, 136, 138, 140, 158, 164, 196, 225, 234, 240, 248, 254, 281, 299, 315, 324, 343, 346, 352, 358, 374, 392, 428, 429, 458, 491, 532, 537, 566, 583, 619, 635, 637, 646, 663]}}, "density_of_states": {"bin_width_cm-1": 40, "percent_of_modes": [1, 7, 13, 11, 5, 6, 7, 7, 9, 6, 4, 4, 1, 4, 5, 5, 6], "percent_imaginary": 0.1}, "mean_frequency_cm-1": null, "zero_point_energy_meV_per_atom": null, "vibrational_entropy_J_per_K_mol_atoms": null, "isochoric_heat_capacity_J_per_K_mol_atoms": null}, "structure": {"cell": {"a": 9.698, "b": 5.607, "c": 7.668, "beta": 113.41}, "sites": [["Sr", "2a", 0, 0, 0], ["Sr", "2a", 0.1979, 0, 0.6389], ["Sr", "2a", 0.42, 0, 0.2804], ["Ru", "2a", 0.5797, 0, 0.7977], ["Ru", "2a", 0.7222, 0, 0.1471], ["Ru", "2a", 0.8164, 0, 0.4994], ["O", "2a", 0.5025, 0, 0.004], ["O", "2a", 0.6497, 0, 0.5942], ["O", "2a", 0.9411, 0, 0.3426], ["O", "4b", 0.1999, 0.2475, 0.3148], ["O", "4b", 0.2358, 0.2629, 0.9587], ["O", "4b", 0.4316, 0.2573, 0.6811]], "relaxed_in": "r²SCAN", "starting_structure": "a calculated one from the Open Quantum Materials Database"}, "ground_state": {"method": "r²SCAN", "program": "our DFT code", "energy_above_hull_meV_per_atom": 51, "magnetic_order": "antiferromagnetic"}, "notes_on_the_results": {"notes": ["With so small a gap the electrons are smeared by 0.15 eV, as a metal's are, which can put some of them across it.", "The band gap in r²SCAN is too small for Born charges, so the LO–TO splitting is left out near Γ, and the top of each band of modes may be too low. So may the highest frequency, and any gap between the bands may be too wide or not be real.", "There are imaginary modes at 1 of the 6 wavevectors that were calculated. The lowest calculated mode is 40i cm⁻¹ at q = (0, 0, 1/2). It has 63% of its kinetic energy on O, 19% on Sr and 18% on Ru. O moves furthest. So the crystal would distort at 0 K, unless zero-point motion prevents it. Heat can make such a structure stable, which harmonic phonons can't show.", "The sums over the modes don't count as values, since they need every mode to be real. With every imaginary mode taken as a real one of the same size, the sums over the zone give a mean frequency of 306 cm⁻¹, a zero-point energy of 56.9 meV per atom, and at 298 K an entropy of 23.7 and a heat capacity of 20.2 J/(K·mol of atoms). The lowest gap in the spectrum runs from 397 to 411 cm⁻¹.", "The forces are those of its calculated antiferromagnetic order at 0 K.", "The remaining notes are on the crystal's structure and ground state.", "The crystal's relaxation began in space group R-3m with 15 atoms in the primitive cell, and didn't keep that symmetry.", "The crystal lies 51 meV per atom above another structure of this formula, one from the Materials Project in space group Pnma.", "Against the structure on which the magnetic orders were first compared, the lowest one's relaxation strains the crystal by up to 2.0% and shifts atoms by up to 0.52 Å.", "Without a U, the gap in r²SCAN of a compound with moments on an open d shell can be several times too narrow.", "The ground state leaves out spin–orbit coupling, which is strong on Ru, and can change or remove the moments, and with them the order and any gap."]}, "run_times": {"this_property": ["Our DFT code, r²SCAN single point, 285 runs (spin-polarised): from 67 s (30 atoms, 120 k-points) to 11 min (60 atoms, 144 k-points) on 16 vCPUs (AMD EPYC), summing to 19 h.", "phonopy, phonon spectrum and thermal properties from given force constants (15 atoms): 2 s on 4 vCPUs (AMD EPYC).", "phonopy, phonon density of states from given force constants (15 atoms): 2 s on 4 vCPUs (AMD EPYC).", "phonopy, phonon dispersion from given force constants (15 atoms): 2 s on 4 vCPUs (AMD EPYC).", "Together these used 305 vCPU-hours."]}}